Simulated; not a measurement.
{"formula": "LaSeF", "space_group": "P6_3/mmc", "property": "Seebeck coefficient against doping and temperature", "of": {"carriers": "electrons"}, "method": {"name": "Boltzmann equation at a constant relaxation time, on HSE06's bands with spin–orbit coupling, as our own script fitted them to its levels and r²SCAN's", "program": "The DFT code and BoltzTraP2 26.3.1", "known_error": "In our only tests with gaps over 1 eV in r²SCAN, on three oxides and TiCoSb, whose gaps reach 2.2 eV, it fell short of all 14 measured coefficients, typically by a third. Our checks add no k-points between the lines that a note describes, so a value can occasionally be off by several times what they show, above all where many bands cross near an edge, as in a supercell."}, "notes": ["Each mass is that of one parabolic band with as many electrons and the same conductivity or Seebeck coefficient.", "The values without an axis are for grains of all orientations side by side.", "While one sign of carrier conducts, the coefficient depends on how the relaxation time changes with energy, and not on its length. The second set of values has scattering in proportion to the density of states, which in doped crystals missed measurements by more, nearly always falling short, and sometimes had the wrong sign.", "The highest power factor is sought among the dopings of 10¹⁷ to 10²¹ per cm³ that give the coefficient the carriers' own sign, and leave the Fermi level within 0.5 eV of the gap.", "Doping only moves the Fermi level in the static crystal's bands, which is crude at 10²¹ per cm³. Phonon drag and polarons are left out, and whether the crystal can be so doped or so heated isn't calculated.", "The remaining notes are on the crystal's structure and ground state.", "The gap in r²SCAN is typically 20 to 30% too narrow, by our tests."], "caution": "Some of these results are doubtful; see the notes after them.", "values": {"net_doping_per_cm3": [1e+18, 1e+19, 1e+20, 1e+21], "seebeck_coefficient_microvolt_per_K": {"300 K": [-365, -178, -51, null], "600 K": [-455, -261, -100, null], "900 K": [-510, -314, -140, null]}, "seebeck_coefficient_with_scattering_by_density_of_states_microvolt_per_K": {"300 K": [-321, -138, -27, null], "600 K": [-406, -214, -61, null], "900 K": [-457, -262, -92, null]}, "seebeck_coefficient_by_axis_microvolt_per_K": {"a": {"300 K": [-365, -178, -51, null], "600 K": [-455, -261, -99, null], "900 K": [-510, -314, -138, null]}, "c": {"300 K": [-364, -178, -51, null], "600 K": [-455, -262, -100, null], "900 K": [-512, -316, -141, null]}}, "conductivity_over_relaxation_time_1e18_per_ohm_m_s": {"300 K": [0.075, 0.74, 6.8, null], "600 K": [0.072, 0.71, 6.6, null], "900 K": [0.069, 0.68, 6.4, null]}, "conductivity_over_relaxation_time_by_axis_1e18_per_ohm_m_s": {"a": {"300 K": [0.071, 0.7, 6.4, null], "600 K": [0.068, 0.67, 6.2, null], "900 K": [0.065, 0.64, 6.0, null]}, "c": {"300 K": [0.083, 0.82, 7.5, null], "600 K": [0.08, 0.79, 7.3, null], "900 K": [0.076, 0.76, 7.2, null]}}, "fermi_level_above_the_conduction_band_bottom_eV": {"300 K": [-0.04, 0.03, 0.2, null], "600 K": [-0.15, -0.02, 0.19, null], "900 K": [-0.27, -0.08, 0.17, null]}, "conductivity_mass_in_electron_masses": {"300 K": [0.38, 0.38, 0.42, null], "600 K": [0.39, 0.4, 0.43, null], "900 K": [0.41, 0.41, 0.44, null]}, "seebeck_mass_in_electron_masses": {"300 K": [0.37, 0.37, 0.37, null], "600 K": [0.37, 0.37, 0.39, null], "900 K": [0.38, 0.38, 0.4, null]}, "highest_power_factor_over_relaxation_time_1e10_W_per_m_K2_s": {"300 K": 2.5, "600 K": 6.8, "900 K": 13}, "doping_at_that_power_factor_per_cm3": {"300 K": 2e+19, "600 K": 5e+19, "900 K": 1e+20}, "seebeck_coefficient_at_that_power_factor_microvolt_per_K": {"300 K": -130, "600 K": -135, "900 K": -126}, "gap_of_these_bands_eV": 2.47}, "structure": {"cell": {"a": 4.223, "c": 8.247}, "sites": [["La", "2c", "1/3", "2/3", 0.25], ["Se", "2a", 0, 0, 0], ["F", "2d", "1/3", "2/3", 0.75]], "relaxed_in": "r²SCAN", "starting_structure": "a calculated one from the Materials Project"}, "ground_state": {"method": "r²SCAN", "program": "dft", "energy_above_hull_meV_per_atom": 0, "magnetic_order": "none"}, "notes_on_the_results": {"notes": ["The bands are r²SCAN's, corrected by a fit to HSE06's own levels at 47 k-points. Near the edges the fit misses a point that is left out of it by about 8 meV, on average.", "The bands have a gap of 2.47 eV, against a gap of 2.00 eV in r²SCAN with spin–orbit coupling. HSE06 places f bands only roughly, so these results would be unreliable if the narrow f bands of La lay near a band edge, which this calculation doesn't tell.", "Within 0.3 eV of their bottom, the conduction bands have minima at Γ (one valley).", "The sums count the calculated bands' states within 1.2 eV of the band edges, with BoltzTraP2's limit on the Fermi function's argument (fd._FD_XMAX) set to 60. For the second set, our script finds the mean squared velocity at each energy in bins of 0.005 meV, on up to eight randomly shifted k-meshes.", "BoltzTraP2 interpolated the bands from 155 k-points that symmetry leaves distinct, and misses further points near the edges by about 1 meV. The crystal's lattice planes lie up to 8.2 Å apart, so each k-point near a band edge was put on a line of 20 across the zone, at right angles to those planes. As a check, the sums were repeated with lines of half as many, and with a Fourier series that is smoother from one line to the next, each time with other random shifts. That changes the given tables of Seebeck coefficients and conductivities by 2% or less, with a coefficient's size taken as at least 86 μV/K and at most 500.", "A null Seebeck coefficient at one doping is where the Fermi level would lie over 0.5 eV beyond the gap, which wasn't calculated.", "The remaining notes are on the crystal's structure and ground state.", "Only estimates put some other structures of this formula higher, so one may still be lower. They rest partly on a stored DFT result in the DFT code's r²SCAN+D4, shifted by a fit to the scale of the DFT code's r²SCAN, and partly on structures that a learned potential relaxed, and DFT didn't."]}, "run_times": {"this_property": ["r²SCAN+SOC single point with band energies, 4 runs (6 atoms, 108 k-points): from 9 s (bands at 3 k-points) to 19 s (bands at 36 k-points) on 4 vCPUs (AMD EPYC), summing to 58 s.", "r²SCAN+SOC single point with band energies (6 atoms, 108 k-points, bands at 109 k-points): 32 s on 16 vCPUs (Intel Xeon).", "Gaussian-process model of a hybrid's correction to the bands, 4 runs: 1 to 2 s each on 4 vCPUs (AMD EPYC), summing to 5 s.", "HSE06+SOC single point with band energies, 3 runs (6 atoms, 75 k-points, light settings): from 61 s (bands at 7 k-points) to 70 s (bands at 18 k-points) on 16 vCPUs (AMD EPYC), summing to 3.2 min.", "BoltzTraP2, band interpolation and Boltzmann transport, 3 runs (6 atoms, 7 bands): from 15 s (100 irreducible k-points) to 16 s (155 irreducible k-points) on 4 vCPUs (AMD EPYC), summing to 46 s.", "BoltzTraP2, band interpolation and search for valleys (6 atoms, 7 bands, 52 irreducible k-points): 5 s on 4 vCPUs (AMD EPYC).", "Together these used 68 vCPU-minutes."]}}